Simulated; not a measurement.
{"formula": "Na2Sc2TcO6", "space_group": "C2/m", "property": "a calculation that gave no result", "of": {"calculation": "magnetocrystalline anisotropy", "settings": {"functional": "r2SCAN", "self-consistent": false}}, "method": {"name": "magnetocrystalline anisotropy, for the crystal as relaxed in r²SCAN", "program": "dft"}, "notes": ["The remaining notes are on the crystal's structure and ground state.", "r²SCAN can choose the wrong magnetic order, or give one to a crystal that really has none."], "caution": "The crystal's structure or ground state is in some doubt; see the notes after the results.", "structure": {"cell": {"a": 5.413, "b": 9.305, "c": 5.752, "beta": 107.73}, "sites": [["Na", "4g", 0, 0.1654, 0], ["Sc", "4h", 0, 0.3353, 0.5], ["Tc", "2c", 0, 0, 0.5], ["O", "4i", 0.2542, 0, 0.3046], ["O", "8j", 0.2212, 0.165, 0.6945]], "relaxed_in": "r²SCAN", "starting_structure": "a calculated one from the Alexandria database"}, "ground_state": {"method": "r²SCAN", "program": "dft", "energy_above_hull_meV_per_atom": 37, "magnetic_order": "antiferromagnetic"}, "notes_on_the_results": {"notes": ["The anisotropy is not settled, since second variation couldn't be solved, and self-consistent runs alone aren't made for an order of so low a symmetry. The finest k-mesh has 45 points, with a smearing of 0.05 eV.", "The remaining notes are on the crystal's structure and ground state.", "Without a U, the gap in r²SCAN of a compound with moments on an open d shell can be several times too narrow."]}, "run_times": {"this_calculation": ["r²SCAN single point with force-theorem magnetic anisotropy, stopped by an error (22 atoms, 45 k-points, spin-polarised): 22 s on 16 vCPUs (Intel Xeon).", "r²SCAN single point (22 atoms, 45 k-points, spin-polarised): 9 s on 16 vCPUs (Intel Xeon).", "pymatgen, Ewald sums of magnetic dipoles: 1 s on 4 vCPUs (AMD EPYC).", "Together these used 8.3 vCPU-minutes."]}}